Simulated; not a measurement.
{"material": "anatase TiO₂ with 2 Al for Ti and 2 Cl for O in 8 formula units, in the lowest arrangement found, stress-free", "wanted": "its permittivity, soft modes and gap, as a capacitor's dielectric", "series": ["anatase TiO₂ with 2 Al for Ti in 8 formula units, made neutral, in the lowest arrangement found, stress-free: what makes it neutral changes", "anatase TiO₂ with n times 1 Al for Ti and 1 Cl for O, in the lowest arrangement found, stress-free: the share changes", "anatase TiO₂ with 2 M for Ti and 2 Cl for O in 8 formula units, in the lowest arrangement found, stress-free: M changes"], "method": "Plane-wave PAW DFT in VASP 6.6.1 (a patched build, r10 and r13), at 0 K and without spin, in a neutral periodic cell, Ti₆Al₂O₁₄Cl₂. It has a cutoff of 600 eV, mostly the GW potentials, a correction for Pulay stress, and 8 k-points, moved a quarter of a step off Γ. The learned potential PET-MAD relaxed all 90 distinct arrangements of the added and missing atoms. It then searched for distortions from 222 shaken starts, and PBEsol relaxed its lowest 7 minima and went on from the lowest. The arrangements had two searches, of which the second and longer favoured symmetric ones, and replaced the first only if PBEsol put it 3 meV per formula unit lower. Each functional relaxed the atoms and the lattice itself, and went on downhill wherever a vibration at Γ was unstable, alone or with a strain, whose stiffness was taken from the learned potential. So only distortions with this cell's period were tried. PBEsol had put 5 other forms of the anatase cell, with up to 10.9% less volume, within 32 meV per formula unit of its own, so r²SCAN+rVV10 and the LDA then relaxed them too. That gave no minimum of this phase over 0.5 meV per formula unit below the one that each functional already had, which may be such a form itself. Since the functionals then had different forms of the anatase cell, PBEsol relaxed another functional's form too. That gave no minimum of this phase over 0.5 meV per formula unit below the one that each functional already had, which may be such a form itself. Force constants are by central differences: along all 69 directions in PBEsol, and along the soft and polar ones (20 in r²SCAN+rVV10 and 22 in the LDA) in the others, with PBEsol's between the rest. Optical permittivities and Born charges are by perturbation theory, which VASP doesn't have for meta-GGAs. So each permittivity that is labelled r²SCAN+rVV10 has that functional's structure and forces, but PBEsol's optical part and Born charges on that structure. For fields of 1 MV/cm, the atoms are relaxed at fixed strain under the field's forces on their zero-field Born charges, with the symmetry that the field leaves. Gaps are on a finer mesh through Γ. A hybrid's is for the r²SCAN+rVV10 structure, as PBEsol's gap there plus the hybrid's change from it on a coarse mesh. The dielectric-dependent hybrid is PBE0 with its share of exact exchange set to 1 over PBEsol's mean optical permittivity there.", "definitions": "Permittivities are relative and at fixed strain, for one domain with classical ions at 0 K, and have no part from moving walls, hopping defects or carriers. a, b and c are the conventional axes of the ideal anatase structure, as this cell deforms them. Where it shears them, values along a, b and c are along the three perpendicular directions that lie nearest to them. A mean is a third of the trace. A numerical range is for every force constant being 0.1 eV/Å² stiffer or softer, and a permittivity is given as over a value where a direction that carries a dipole is too flat to resolve. The permittivity between two fields is the change in electric displacement over the change in field, each applied to the relaxed cell. An axis's soft mode is the lowest transverse vibration that gives at least a tenth of the ions' permittivity along it, or else the one that gives most. Where several give about a tenth, a slight change in the forces can change which that is. A negative frequency is an imaginary one. A polar distortion is one that allows a polarisation which the ions on their ideal sites wouldn't, and may be only a dopant's off-centring. Shifts are from the nearest ideal sites, less the anions' mean shift. Their polarisation has no part from the electrons, and includes that of the atoms that move around a dopant or vacancy, which isn't ferroelectricity. Space groups hold within 0.012 Å, and coordinations are Hoppe's effective ones. A cell's framework is the bonds of the cations on Ti's sites, up to 1.3 times each one's mean length. The cell counts as its phase while it keeps most of the ideal framework's bonds, gains few others, and keeps roughly its shape, so it may be tilted, distorted, or rebuilt around a dopant.", "known_errors": ["Against measurements, where the first method is judged by marks that were set beforehand. In these checks alone, a cell with any polar distortion counts as having a 1/ε of 0, since none of the measured crystals is ferroelectric.", "1/ε of rutile, anatase, SnO₂ and GeO₂ at room temperature, in r²SCAN+rVV10, PBEsol and the LDA: 7 values are off by a mean 27%, 31% and 21%, or with signs −23%, −31% and −19% (mark 20%). That misses.", "1/ε of rutile, titanates and BaZrO₃ under 50 K, in r²SCAN+rVV10, PBEsol and the LDA: 6 values are off by a mean 32%, 49% and 31%, or with signs −27%, −49% and −2.7% (mark 20%). That misses.", "1/ε between undoped oxides or their axes, in r²SCAN+rVV10, PBEsol and the LDA: 20 changes are off by 23%, 24% and 26% of their mean size (mark 50%); the sign is right in 20, 20 and 20 of 20 (mark 80%). That passes. Scored again afterwards, with each polar cell's own permittivity: 20 changes are off by 24%, 26% and 26% of their mean size; the sign is right in 20, 19 and 20 of 20.", "1/ε with doping or alloying, in rutile, perovskites and MgO, where Al in rutile has only a sign, in r²SCAN+rVV10, PBEsol and the LDA: 7 changes are off by 132%, 122% and 136% of their mean size (mark 50%); the sign is right in 8, 5 and 7 of 10 (mark 80%). That misses. Scored again afterwards, with each polar cell's own permittivity: 7 changes are off by 62%, 72% and 63% of their mean size; the sign is right in 8, 6 and 7 of 10.", "SrTiO₃'s permittivity between ±1 MV/cm at room temperature, from a fit that is probably extrapolated, and which of two directions in rutile a field lowers more, in r²SCAN+rVV10, PBEsol and the LDA: 1 value is off by 39%, 54% and 17%, or with signs 39%, 54% and 17% (mark 30%); the sign is right in 1, 1 and 1 of 1 (mark 100%). That misses.", "Undoped oxides' soft modes at room temperature, in r²SCAN+rVV10, PBEsol and the LDA: 11 values are off by a mean 17%, 27% and 15%, or with signs −14%, −27% and −9% (mark 15%). That misses.", "Undoped oxides' lattice constants at room temperature, in r²SCAN+rVV10, PBEsol and the LDA: 12 values are off by a mean 0.2%, 0.3% and 1.2%, or with signs −0.2%, −0.3% and −1.2% (mark 0.5%). That passes.", "Undoped oxides' optical permittivity, which for the first method is PBEsol's on its structure, in r²SCAN+rVV10, PBEsol and the LDA: 7 values are off by a mean 15%, 16% and 15%, or with signs 15%, 16% and 15% (mark 10%). That misses.", "Undoped oxides' gaps, mostly optical ones, in HSE06, the dielectric-dependent hybrid, r²SCAN+rVV10, PBEsol and the LDA: 18 values are off by a mean 8%, 6%, 29%, 42% and 40%, or with signs −2.6%, 3.0%, −29%, −42% and −40% (mark 10%); 11 changes are off by 38%, 20%, 38%, 48% and 43% of their mean size (mark 50%); the sign is right in 10, 11, 10, 9 and 10 of 11 (mark 80%). That passes.", "A ferroelectric cell's permittivity is that of one frozen domain. So a dopant or strain that makes it more polar can lower it here, and yet raise it at room temperature, by bringing the Curie point nearer. No such permittivity has a check against measurements.", "A finer k-mesh moved a soft mode's force constant by up to 0.1 eV/Å² in rutile, anatase and SrTiO₃, which is about 3% of a permittivity of 100, and 30% of one of 1,000. Equivalent axes can differ by as much. Four cases were repeated whole on finer meshes, which moved their gaps by under 1%.", "In the first 63 repeats in Quantum ESPRESSO, with other potentials, PBEsol's 1/ε differed by a median 3%. Soft crystals differed more: KTaO₃'s permittivity was about 330 here and 2,500 there, and BaO's 109 and 75.", "A doped cell is one arrangement, and not an average over them. So the arrangement, and the cell's shape, can decide the sign of a change, and of a trend with the share.", "The learned potential slightly favours polar forms. Of the first 135 cells that were searched again from another seed, two ended lower, by 1 and 4 meV per formula unit. "], "doubts": ["Some of these results are doubtful; see the notes after them."], "static_permittivity_along_a_b_c": {"r²SCAN+rVV10": [20.6, 23.2, 9.8], "PBEsol": [20.7, 20.6, 6.82], "LDA": [21.0, 26.5, 13.8]}, "mean_static_permittivity": {"r²SCAN+rVV10": 17.9, "PBEsol": 16.0, "LDA": 20.4}, "optical_permittivity_along_a_b_c": {"PBEsol on the r²SCAN+rVV10 structure": [5.05, 5.19, 4.41], "PBEsol": [4.79, 4.94, 3.83], "LDA": [5.21, 5.26, 4.81]}, "along each form's most polarisable axis (a in r²SCAN+rVV10 and PBEsol, by PBEsol's values; b in the LDA, by r²SCAN+rVV10's values)": {"static_permittivity's_numerical_range": {"r²SCAN+rVV10": [20.5, 20.8], "PBEsol": [20.5, 20.9], "LDA": [26.2, 26.9]}, "permittivity_between_fields_of_±1_MV_per_cm": {"r²SCAN+rVV10": 20.6, "PBEsol": 20.6, "LDA": 26.4}, "polarisation_gained_in_each_field_uC_per_cm2": {"r²SCAN+rVV10": [1.74, 1.74], "PBEsol": [1.74, 1.74], "LDA": [2.25, 2.25]}, "energy_stored_in_each_field_J_per_cm3": {"r²SCAN+rVV10": [0.87, 0.87], "PBEsol": [0.86, 0.86], "LDA": [1.12, 1.12]}}, "soft_mode_along_a_b_c_per_cm": {"r²SCAN+rVV10": [288, 190, 175], "PBEsol": [268, 234, 324], "LDA": [282, 183, 178]}, "its_share_of_the_ions'_permittivity": {"r²SCAN+rVV10": [0.4, 0.12, 0.21], "PBEsol": [0.41, 0.12, 0.11], "LDA": [0.39, 0.22, 0.12]}, "the_cell's_lowest_and_highest_optical_vibration_per_cm": {"PBEsol": [35, 866]}, "gap_eV": {"r²SCAN+rVV10": 2.83, "PBEsol": 2.48, "LDA": 2.3, "HSE06": 3.95, "dielectric-dependent hybrid": 4.29}, "dielectric-dependent_hybrid's_share_of_exact_exchange": 0.205, "space_group": {"r²SCAN+rVV10": "P-1", "PBEsol": "P-1", "LDA": "P-1"}, "a_b_c_A": {"r²SCAN+rVV10": [3.705, 3.707, 11.334], "PBEsol": [3.718, 3.67, 12.028], "LDA": [3.67, 3.743, 10.844]}, "angles_deg": {"r²SCAN+rVV10": [89.1, 96.8, 89.8], "PBEsol": [89.5, 96.1, 89.9], "LDA": [88.8, 94.8, 89.9]}, "volume_per_formula_unit_A3": {"r²SCAN+rVV10": 38.64, "PBEsol": 40.79, "LDA": 37.11}, "mean_polar_shift_of_Ti_along_a_b_c_A": {"r²SCAN+rVV10": [0.0, 0.0, 0.0], "PBEsol": [0.0, 0.0, 0.0], "LDA": [0.0, 0.0, 0.0]}, "what_explains_them_in_r²SCAN+rVV10": {"by_element": {"Al": {"mean_bond_A": 1.838, "shortest_bond_A": 1.773, "coordination": 4.1, "largest_shift_A": 0.95, "mean_PBEsol_born_charge_along_a_b_c_e": [3.74, 3.72, 2.59]}, "Ti": {"mean_bond_A": 1.91, "shortest_bond_A": 1.734, "coordination": 5.2, "largest_shift_A": 0.84, "mean_PBEsol_born_charge_along_a_b_c_e": [5.62, 5.51, 4.07]}, "O": {"largest_shift_A": 0.77, "mean_PBEsol_born_charge_along_a_b_c_e": [-2.88, -2.64, -1.92]}, "Cl": {"largest_shift_A": 0.59, "mean_PBEsol_born_charge_along_a_b_c_e": [-0.46, -1.77, -1.34]}}, "framework's_bonds": {"ideal": 48, "lost": 6, "new": 0}, "valence_edge": {"over_the_mean_potential_at_the_oxygen_cores_eV": 122.23, "elements'_shares": {"O": 0.67, "Cl": 0.3}}, "conduction_edge": {"over_the_mean_potential_at_the_oxygen_cores_eV": 125.06, "elements'_shares": {"Ti": 0.97}}}, "changes": {"from": "anatase TiO₂, stress-free", "1000 over the mean static permittivity": {"r²SCAN+rVV10": 35.0, "PBEsol": 43.1, "LDA": 26.5, "methods_agree_on_the_sign": "yes"}, "the permittivity between fields of ±1 MV/cm along the most polarisable axis": {"r²SCAN+rVV10": -36.7, "PBEsol": -42.0, "LDA": -26.7, "methods_agree_on_the_sign": "yes"}, "the gap, in eV": {"r²SCAN+rVV10": 0.28, "PBEsol": 0.34, "LDA": 0.19, "HSE06": 0.26, "dielectric-dependent hybrid": 0.79, "methods_agree_on_the_sign": "yes"}}, "wholly_in_r²SCAN+rVV10": {"method": "The same structure and force constants, with r²SCAN+rVV10's own optical permittivity and Born charges, from finite fields on a k-mesh of their own. In tests in PBEsol, such meshes made the optical permittivity 2 to 3% too low.", "static_permittivity_along_a_b_c": [19.8, 22.2, 9.61], "optical_permittivity_along_a_b_c": [4.59, 4.72, 4.09]}, "r²SCAN+rVV10_structure": {"cell_A": [[3.706, 3.714, -0.203], [3.69, -3.699, -0.262], [0.628, -0.087, -11.316]], "fractional_positions": {"Al": "0.0890 0.5208 0.5689; 0.1610 0.2292 0.1811", "Ti": "0.5262 0.0873 0.5564; 0.9815 0.9782 0.9836; 0.2685 0.7718 0.7664; 0.7671 0.2700 0.7662; 0.7238 0.6627 0.1936; 0.4829 0.4800 0.9838", "O": "0.9297 0.4279 0.2477; 0.0473 0.5034 0.7320; 0.9830 0.9849 0.8061; 0.2027 0.2466 0.0180; 0.3203 0.3221 0.5023; 0.4824 0.0722 0.7242; 0.9383 0.9625 0.1587; 0.3117 0.7875 0.5913; 0.2670 0.7651 0.9439; 0.5393 0.5416 0.8061; 0.8173 0.2871 0.5904; 0.7676 0.6778 0.0258; 0.7107 0.2084 0.9439; 0.4327 0.4629 0.1596", "Cl": "0.4000 0.9474 0.2949; 0.8500 0.8026 0.4551"}}, "notes_on_the_results": {"doubts": ["The anatase cell ends in another form in PBEsol than in r²SCAN+rVV10 and the LDA, so their values are for different structures, in which some distances differ by about 0.9 Å or more, even at one volume."]}, "run_times": ["a search with the learned potential PET-MAD (24 atoms): 199 s on 16 vCPUs (AMD EPYC).", "a search with the learned potential PET-MAD (24 atoms): 253 s on 32 vCPUs (AMD EPYC).", "PBEsol relaxation in VASP, 9 runs (24 atoms): 134 to 490 s each on 16 vCPUs (AMD EPYC, Intel Xeon).", "PBEsol forces on displaced atoms in VASP, 3 runs (24 atoms): 789 to 1,236 s each on 16 vCPUs (AMD EPYC, Intel Xeon).", "r²SCAN+rVV10 relaxation in VASP, 8 runs (24 atoms): 501 to 1,287 s each on 16 vCPUs (AMD EPYC, Intel Xeon).", "PBEsol permittivity and Born charges by perturbation theory in VASP, 2 runs (24 atoms): 521 to 581 s each on 16 vCPUs (Intel Xeon).", "r²SCAN+rVV10 forces on displaced atoms in VASP, 4 runs (24 atoms): 698 to 1,116 s each on 16 vCPUs (AMD EPYC).", "LDA relaxation in VASP, 6 runs (24 atoms): 149 to 466 s each on 16 vCPUs (AMD EPYC, Intel Xeon).", "LDA forces on displaced atoms in VASP, 3 runs (24 atoms): 149 to 803 s each on 16 vCPUs (AMD EPYC).", "r²SCAN+rVV10 relaxation under constant forces in VASP (24 atoms): 746 s on 16 vCPUs (Intel Xeon).", "r²SCAN+rVV10 levels on a fine mesh in VASP (24 atoms): 719 s on 16 vCPUs (AMD EPYC).", "PBEsol relaxation under constant forces in VASP (24 atoms): 184 s on 16 vCPUs (AMD EPYC).", "PBEsol levels on a fine mesh in VASP, 2 runs (24 atoms): 197 to 344 s each on 16 vCPUs (AMD EPYC, Intel Xeon).", "LDA permittivity and Born charges by perturbation theory in VASP (24 atoms): 608 s on 16 vCPUs (AMD EPYC).", "LDA relaxation under constant forces in VASP (24 atoms): 97 s on 16 vCPUs (AMD EPYC).", "LDA levels on a fine mesh in VASP (24 atoms): 238 s on 16 vCPUs (AMD EPYC).", "HSE06 single point in VASP (24 atoms): 546 s on 32 vCPUs (AMD EPYC).", "dielectric-dependent hybrid single point in VASP (24 atoms): 578 s on 32 vCPUs (AMD EPYC).", "r²SCAN+rVV10 permittivity and Born charges in finite fields in VASP (24 atoms): 1,993 s on 32 vCPUs (AMD EPYC)."]}